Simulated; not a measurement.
{"material": "GaN with Zn on 16.7% of the cation sites and Hf on 16.7% of the cation sites, as a (0001) film at +2% biaxial strain", "series": ["GaN with 8 X on cation sites and 8 Hf on cation sites, in a cell of 48 formula units, as a film at +2% strain: the element X changes", "GaN with 8 Zn on cation sites and 8 X on cation sites, in a cell of 48 formula units, as a film at +2% strain: the element X changes", "GaN with n Zn on cation sites and n Hf on cation sites, in a cell of 48 formula units, as a film at +2% strain: the number n changes", "GaN with 8 Zn on cation sites and 8 Hf on cation sites, in a cell of 48 formula units, as a film: the strain changes"], "method": "Plane-wave PAW DFT in our DFT code, with static nuclei, in a neutral periodic cell of 48 formula units, Ga32Zn8Hf8N48. Structures were searched with the learned potential PET-MAD, which also proposed the steps, and relaxed on r²SCAN+rVV10's forces at the k-point (¼, ¼, ¼). Values in r²SCAN, PBEsol and LDA are each relaxed again in that functional, on its own lattice, and HSE06's are single points on the r²SCAN+rVV10 structures. Energies, gaps and charges are taken on four k-points that include Γ, after a search for lower electronic states, which also tries spin in the main method, and in the others if the gap is narrow. A gap is between the last filled and the first empty level there, a defect's included. The smooth cutoff is centred at 570 eV, or 510 eV in HSE06. The film is a bulk cell with no surfaces, whose plane is held at this strain from the same composition's stress-free wurtzite phase (positive is tensile). Its height is free. The cations are in one fixed quasi-random arrangement. Coordinations are Hoppe's effective ones, with their weighted bond lengths. The dopants' and vacancies' sites aren't searched again in the reversed state, so it can differ in energy. Uniform reversal is a climbing elastic band on which the columns of atoms along c are held in step. The atoms are otherwise free. A barrier is its top over the starting state. That top wasn't tested for a second unstable direction, so a lower way may lie beside it. The polarisation is half the charge that a reversal moves along c, by Berry phases. Those phases, and the images' and the reversed state's energies, are at (¼, ¼, ¼). The steepest slope is the field along c at which the band's own path would run downhill throughout. Nothing is relaxed in a field, so it only estimates the intrinsic coercive field. Real films switch by nuclei and moving walls, at lower fields. The free path holds no atoms, and its barrier depends on the cell's size. It was searched with PET-MAD, on which its way between the saddles rests. The other methods have only the saddle that is highest in the main one.", "known_errors": ["The checks against measurements give mean differences, for r²SCAN+rVV10 unless another method is named. Our marks were set beforehand. A value's is in brackets, and changes between compositions or stresses have to be within 50% of their size, with 80% going the right way.", "The polarisation, against the remanent one of AlScN, AlBN, AlYN, AlGdN, GaScN and ZnMgO films: 7% off on 15 values (mark 10%); the changes are 37% off; 6 of 6 go the right way. This met our marks.", "The steepest slope of a uniform reversal's energy against its polarisation, in stress-free cells, against alloy films' coercive fields: 4.0 times as large on 9 values (mark 50%). This missed our marks. In clamped AlScN it's 6 times. Films switch by nuclei and moving walls.", "That slope's relative changes, against those of coercive fields: the changes are 39% off; 12 of 14 go the right way. This met our marks.", "Barriers have no measured values. Other dopants weren't checked, nor the effects of vacancies.", "VASP's r²SCAN+rVV10 differs by 1% on 6 barriers (of 228 meV per formula unit on average).", "In undoped crystals, on 24 barriers (of 409 meV per formula unit on average), the differences from the RPA are 3% for r²SCAN+rVV10, 4% for r²SCAN, 8% for PBEsol, 4% for LDA and 2% for HSE06.", "The free path is searched twice, the second time harder, and the lower sound one is kept. ", "Our DFT code warns that the Berry phases' mesh is coarse, but 2×2×4 k-points changed 7 polarisations by 0.2% at most.", "Another quasi-random arrangement of the dopants changed 12 uniform barriers by 4% on average, and 19 meV per formula unit at most."], "starting_state": {"r²SCAN+rVV10": {"a_A": 3.324, "c_A": 5.122, "c_over_a": 1.541, "mean_u": 0.3894, "least_and_most_buckling_of_a_column_A": [0.39, 0.64], "volume_per_cation_site_A3": 24.5, "by_element": {"Ga": {"coordination": 3.9, "bond_A": 1.967, "bader_charge_e": 1.65}, "Zn": {"coordination": 3.9, "bond_A": 2.054, "bader_charge_e": 1.11}, "Hf": {"coordination": 4.0, "bond_A": 2.06, "bader_charge_e": 2.35}, "N": {"coordination": 3.9, "bond_A": 1.996, "bader_charge_e": -1.68}}, "mean_stress_in_the_plane_GPa": 6.3}, "gap_eV": {"r²SCAN+rVV10": 1.64, "HSE06": 2.5}}, "uniform_reversal": {"by the layered hexagonal structure": {"motion": "Each buckled layer flattens, and buckles the other way.", "barrier_meV_per_formula_unit": {"r²SCAN+rVV10": 284.7, "r²SCAN": 288.8, "PBEsol": 268.5, "LDA": 280.3, "HSE06": 296.6}, "polarisation_uC_per_cm2": {"r²SCAN+rVV10": 113.6, "r²SCAN": 113.8, "PBEsol": 113.6, "LDA": 115.4}, "steepest_slope_as_a_field_there_and_back_MV_per_cm": {"r²SCAN+rVV10": [24.4, 24.4], "r²SCAN": [24.7, 24.6], "PBEsol": [23.1, 23.0], "LDA": [24.5, 24.4]}, "reversed_state's_energy_meV_per_formula_unit": {"r²SCAN+rVV10": -3.3, "r²SCAN": -3.0, "PBEsol": -3.3, "LDA": -3.7}, "r²SCAN+rVV10": {"anions'_mean_travel_against_the_cations_A": 1.135, "effective_charge_of_an_anion_over_that_travel_e": -3.06, "images": {"charge_switched_uC_per_cm2": [0.0, 8.0, 21.7, 40.0, 60.7, 84.8, 113.2, 140.9, 165.5, 186.8, 205.6, 219.3, 227.2], "energy_meV_per_formula_unit": [0.0, 11.9, 50.6, 115.3, 189.8, 255.8, 284.8, 257.4, 191.5, 115.2, 48.8, 9.0, -3.3], "largest_force_left_eV_per_A": 0.03}}, "top": {"r²SCAN+rVV10": {"a_A": 3.324, "c_A": 4.82, "c_over_a": 1.45, "mean_u": 0.5002, "least_and_most_buckling_of_a_column_A": [-0.02, 0.01], "volume_per_cation_site_A3": 23.06, "by_element": {"Ga": {"coordination": 3.3, "bond_A": 1.91, "bader_charge_e": 1.69}, "Zn": {"coordination": 3.2, "bond_A": 1.974, "bader_charge_e": 1.12}, "Hf": {"coordination": 4.2, "bond_A": 2.06, "bader_charge_e": 2.36}, "N": {"coordination": 3.4, "bond_A": 1.943, "bader_charge_e": -1.71}}, "mean_stress_in_the_plane_GPa": -7.9}, "gap_eV": {"r²SCAN+rVV10": 1.61, "HSE06": 2.47}}}}, "lowest_free_path_found": {"search": "PET-MAD relaxed 10 paths, towards 1 reversed state. The one that was kept, by its r²SCAN+rVV10 top, began as the route by the layered hexagonal structure, taken by single columns. It has 13 high summits in PET-MAD, of which r²SCAN+rVV10 refined 2.", "barrier_meV_per_formula_unit": {"r²SCAN+rVV10": 80.3, "r²SCAN": 75.8, "PBEsol": 75.0, "LDA": 80.5, "HSE06": 73.8}, "r²SCAN+rVV10": {"barrier_eV_per_cell": 3.85, "barrier_over_the_lowest_uniform_one": 0.28, "columns_at_the_top": {"under a fifth of the way": 8, "on their way": 2, "over four fifths of the way": 14}}, "top": {"r²SCAN+rVV10": {"a_A": 3.324, "c_A": 5.185, "c_over_a": 1.56, "mean_u": 0.5318, "least_and_most_buckling_of_a_column_A": [-0.67, 0.62], "volume_per_cation_site_A3": 24.8, "by_element": {"Ga": {"coordination": 3.9, "bond_A": 1.959, "bader_charge_e": 1.66}, "Zn": {"coordination": 3.8, "bond_A": 2.046, "bader_charge_e": 1.1}, "Hf": {"coordination": 4.0, "bond_A": 2.058, "bader_charge_e": 2.35}, "N": {"coordination": 3.9, "bond_A": 1.988, "bader_charge_e": -1.68}}, "mean_stress_in_the_plane_GPa": 4.9}, "gap_eV": {"r²SCAN+rVV10": 1.61, "HSE06": 2.46}}}, "changes": {"from": "GaN with Zn on 16.7% of the cation sites and Hf on 16.7% of the cation sites, as a (0001) film at 0% biaxial strain", "the barrier to uniform reversal by the layered hexagonal structure, in meV per formula unit": {"r²SCAN+rVV10": -88.9, "r²SCAN": -82.8, "PBEsol": -84.6, "LDA": -90.7, "HSE06": -84.6, "methods_agree_on_the_sign": "yes"}, "the barrier on the lowest free path found, in meV per formula unit": {"r²SCAN+rVV10": -16.3, "r²SCAN": -15.2, "PBEsol": -15.6, "LDA": -16.4, "HSE06": -14.5, "methods_agree_on_the_sign": "yes"}, "the polarisation that reverses by the layered hexagonal structure, in μC/cm²": {"r²SCAN+rVV10": -9.6, "r²SCAN": -9.1, "PBEsol": -9.6, "LDA": -10.2, "methods_agree_on_the_sign": "yes"}}, "r²SCAN+rVV10_structure_at_the_top_by_the_layered_hexagonal_structure": {"cell_A": [[9.971, 0.0, 0.0], [0.0, 11.514, 0.0], [0.0, 0.0, 9.639]], "fractional_positions": {"Ga": "0.9965 0.0099 0.9707; 0.1672 0.2463 0.9734; 0.0009 0.1636 0.2259; 0.9901 0.0029 0.4732; 0.1634 0.2462 0.4711; 0.0001 0.1692 0.7184; 0.1647 0.4118 0.7199; 0.9997 0.6756 0.2195; 0.1667 0.9276 0.2229; 0.9961 0.4988 0.4701; 0.9925 0.6658 0.7225; 0.1650 0.9314 0.7208; 0.3305 0.1649 0.2300; 0.4984 0.4049 0.2279; 0.5023 0.2430 0.4841; 0.3384 0.4985 0.9646; 0.5065 0.7498 0.9520; 0.4972 0.9255 0.2140; 0.5099 0.7565 0.4923; 0.5006 0.9206 0.7299; 0.8313 0.2439 0.9649; 0.6638 0.1582 0.2228; 0.6672 0.9952 0.4742; 0.8293 0.2446 0.4807; 0.6673 0.1607 0.7233; 0.8336 0.4139 0.7196; 0.6630 0.5000 0.9553; 0.8333 0.9230 0.2028; 0.6685 0.5002 0.4913; 0.8301 0.7561 0.4766; 0.6745 0.6690 0.7267; 0.8321 0.9204 0.7418", "Zn": "0.1671 0.4113 0.2239; 0.3338 0.0010 0.9654; 0.3380 0.0051 0.4792; 0.3296 0.1631 0.7139; 0.5018 0.4131 0.7209; 0.3405 0.6648 0.7214; 0.6633 0.9946 0.9715; 0.8294 0.7566 0.9663", "Hf": "0.0027 0.4977 0.9744; 0.1700 0.7589 0.9524; 0.1651 0.7569 0.4893; 0.4974 0.2465 0.9595; 0.3378 0.6668 0.2202; 0.3360 0.4931 0.4827; 0.8299 0.4095 0.2282; 0.6708 0.6695 0.2176", "N": "0.9994 0.0017 0.2194; 0.1610 0.2458 0.2270; 0.9951 0.1671 0.4764; 0.1528 0.4140 0.4826; 0.9962 0.0044 0.7247; 0.1619 0.2504 0.7175; 0.9985 0.1741 0.9681; 0.1789 0.4135 0.9606; 0.0004 0.5103 0.2064; 0.1625 0.7584 0.2206; 0.9925 0.6617 0.4759; 0.1561 0.9257 0.4744; 0.9960 0.4994 0.7373; 0.1629 0.7529 0.7200; 0.9987 0.6713 0.9664; 0.1566 0.9264 0.9691; 0.3320 0.9999 0.2265; 0.5025 0.2436 0.2105; 0.3342 0.1776 0.4550; 0.5138 0.4083 0.4679; 0.3337 0.9951 0.7181; 0.5045 0.2447 0.7345; 0.3245 0.1665 0.9899; 0.5006 0.4237 0.9803; 0.3380 0.4921 0.2397; 0.5041 0.7616 0.2212; 0.3442 0.6717 0.4552; 0.5039 0.9144 0.4774; 0.3290 0.4978 0.7058; 0.5097 0.7486 0.7241; 0.3428 0.6622 0.9897; 0.4979 0.9092 0.9664; 0.6662 0.9967 0.2366; 0.8310 0.2367 0.2266; 0.6661 0.1639 0.4742; 0.8330 0.4151 0.4619; 0.6689 0.9984 0.7091; 0.8311 0.2516 0.7191; 0.6738 0.1621 0.9721; 0.8235 0.4107 0.9864; 0.6569 0.4935 0.2253; 0.8427 0.7592 0.2345; 0.6678 0.6639 0.4604; 0.8337 0.9171 0.4722; 0.6751 0.5038 0.7215; 0.8343 0.7534 0.7098; 0.6668 0.6621 0.9843; 0.8385 0.9218 0.9721"}}, "run_times": ["one route's r²SCAN+rVV10 relaxations and elastic bands in our DFT code, with starts and steps from PET-MAD (96 atoms): 832 s on 8 vCPUs (AMD EPYC 9755).", "a search for paths with PET-MAD, and its r²SCAN+rVV10 saddles in our DFT code, 2 runs (96 atoms): 2,760 to 7,222 s each on 16 vCPUs (AMD EPYC 9755, Intel Xeon Platinum 8488C).", "r²SCAN+rVV10 single points in our DFT code, with a search for lower electronic states and Bader charges (96 atoms): 981 s on 8 vCPUs (AMD EPYC 9755).", "the phases, bands and saddle relaxed again in r²SCAN, in our DFT code, with steps from PET-MAD (96 atoms): 637 s on 8 vCPUs (AMD EPYC 9755).", "r²SCAN single points in our DFT code, with a search for lower electronic states (96 atoms): 377 s on 8 vCPUs (AMD EPYC 9755).", "the phases, bands and saddle relaxed again in PBEsol, in our DFT code, with steps from PET-MAD (96 atoms): 571 s on 8 vCPUs (AMD EPYC 9755).", "PBEsol single points in our DFT code, with a search for lower electronic states (96 atoms): 77 s on 8 vCPUs (AMD EPYC 9755).", "the phases, bands and saddle relaxed again in LDA, in our DFT code, with steps from PET-MAD (96 atoms): 630 s on 8 vCPUs (AMD EPYC 9755).", "LDA single points in our DFT code, with a search for lower electronic states (96 atoms): 90 s on 8 vCPUs (AMD EPYC 9755).", "HSE06 single points in our DFT code, with a search for lower electronic states (96 atoms): 35 s on one H100.", "r²SCAN+rVV10 single points in our DFT code, with a search for lower electronic states and Berry phases (96 atoms): 719 s on 8 vCPUs (AMD EPYC 9755).", "r²SCAN single points in our DFT code, with a search for lower electronic states and Berry phases (96 atoms): 776 s on 8 vCPUs (AMD EPYC 9755).", "PBEsol single points in our DFT code, with a search for lower electronic states and Berry phases (96 atoms): 177 s on 8 vCPUs (AMD EPYC 9755).", "LDA single points in our DFT code, with a search for lower electronic states and Berry phases (96 atoms): 195 s on 8 vCPUs (AMD EPYC 9755)."]}